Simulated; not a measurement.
{"formula": "YPt2Au", "space_group": "I-4m2", "property": "orbital make-up of the electronic states", "method": {"name": "r²SCAN, with Löwdin's projections of the states", "program": "our DFT code", "known_error": "In our tests on 61 crystals, our DFT code and VASP agreed within 0.05 eV on a centre and 1 point on a share nine times in ten, but another choice of orbitals often changes a share by 10 to 60% of itself, and typically moves a centre by 0.1 eV, or by 0.3 for an early metal's d and 0.7 for a metal's p."}, "notes": ["Our DFT code projects the states on free atoms' orbitals, made orthogonal by Löwdin's method, and our own script averages over energy, so counts and shares are approximate.", "A shell's centre is the mean energy of the middle 80% of its filled states, over all its element's atoms, and its marks are the means around their 10% and 90% points. Its count includes its share of the bonds, so a formally empty shell has one too.", "Energies are from the Fermi level, and states are counted down to −12 eV, or −17 for Y 4d. A shell may have gaps between its marks, so its centre is a mean and needn't be a level. Weight in a distant band can pull a mark far out, and the centre too.", "Densities of states are of both spins, and are converged to about 5%, except beside narrow peaks and in dips. Those at the Fermi level are averaged over about 0.1 eV, so beside a steep edge they take in its tail.", "The rest of the states lies in shells that aren't named, such as most elements' outer s, or in no orbital, as between the atoms. Most metals' empty p shells aren't projected on, so their neighbours' counts and shares take in part of that weight.", "The d shell of Y is wide enough to take in part of the neighbours' states, so its weight in the filled states and at the Fermi level can be too high.", "These states are calculated without spin–orbit coupling, which would split Au 5d and Pt 5d."], "structure": {"cell": {"a": 4.075, "c": 8.685}, "sites": [["Y", "2a", 0, 0, 0], ["Pt", "2b", 0, 0, 0.5], ["Pt", "2c", 0, 0.5, 0.25], ["Au", "2d", 0, 0.5, 0.75]], "relaxed_in": "r²SCAN", "starting_structure": "a calculated one from the Alexandria database"}, "values": {"filled_shells": {"Y 4d": {"electrons_per_atom": 2.2, "centre_eV": -3.27, "lower_mark_eV": -5.8, "upper_mark_eV": -0.6}, "Pt 5d": {"electrons_per_atom": 9.1, "centre_eV": -2.7, "lower_mark_eV": -5.0, "upper_mark_eV": -1.0}, "Au 5d": {"electrons_per_atom": 9.6, "centre_eV": -4.6, "lower_mark_eV": -5.7, "upper_mark_eV": -2.3}}, "states_at_the_fermi_level_per_eV_per_atom": 0.24, "mean_states_per_eV_per_atom_in_ranges_from_the_fermi_level": {"−1.5 to 0 eV": 0.86, "−0.3 to 0 eV": 0.24, "0 to 0.3 eV": 0.23, "0 to 1.5 eV": 0.28}, "shares_at_the_fermi_level_percent": {"Y 4d": 33, "Pt 5d": 25, "Au 5d": 3, "the rest": 38}, "states_at_the_fermi_level_per_eV_per_atom_of_its_element": {"Y 4d": 0.32, "Pt 5d": 0.12, "Au 5d": 0.033}}, "ground_state": {"method": "r²SCAN", "program": "our DFT code", "energy_above_hull_meV_per_atom": 70, "magnetic_order": "none"}, "notes_on_the_results": {"notes": ["Within 1.5 eV of the Fermi level the density of states, per eV and atom and averaged over about 0.1 eV, is highest (1.73) at −0.75 eV. It stays above half of that from −1.33 to −0.58 eV. Within 1.5 eV of the Fermi level it is lowest (0.21) at +0.50 eV."]}, "run_times": {"this_property": ["Our DFT code, r²SCAN single point with density of states (4 atoms, 10×10×10 k-mesh, 18×18×18 k-mesh for the density of states): 74 s on 4 vCPUs (Intel Xeon)."]}}